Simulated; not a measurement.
{"formula": "BaNb2O6", "space_group": "Pmma", "property": "surface energy and band edges", "of": {"face": "(0 0 1)", "termination": "2 O, with Nb2O2 at 0.71 Å beneath it as cut"}, "method": {"name": "r²SCAN on a slab, with HSE06 for the band edges that are marked so", "program": "dft", "known_error": "In our tests on ten faces, ionisation energies were on average 0.4 eV off in HSE06 and 0.8 in r²SCAN, and up to 1.1 and 1.7 too low (MgO), and seven faces' affinities 0.3 and 0.4 eV off on average, and up to 0.9 and 1.2; the surface energy is untested."}, "notes": ["The band edges are the crystal's own, and leave out the face's states in the gap.", "The cut breaks 9.7 Nb–O (1.98 Å) bonds per nm², for the two new faces together.", "The slab is bare and stoichiometric. A learned potential (PET-OMat) chose its cut and starting positions, from which r²SCAN relaxed it, with its middle held. A reconstruction may have been missed.", "The remaining notes are on the crystal's structure and ground state.", "A real form can lie above another if it is made at high pressure or temperature. DFT can also misrank two forms, as r²SCAN puts rutile above anatase, and hcp Co above bcc.", "The gap in r²SCAN is typically 20 to 30% too narrow, by our tests."], "caution": "Some of these results are doubtful; see the notes after them.", "structure": {"cell": {"a": 10.503, "b": 3.924, "c": 6.163}, "sites": [["Ba", "2e", 0.25, 0, 0.1831], ["Nb", "4j", 0.0774, 0.5, 0.7147], ["O", "2b", 0, 0.5, 0], ["O", "2f", 0.25, 0.5, 0.8437], ["O", "4i", 0.0845, 0, 0.7205], ["O", "4j", 0.1077, 0.5, 0.3969]], "relaxed_in": "r²SCAN", "starting_structure": "a calculated one from the Materials Project", "slab": {"atoms": 54, "thickness_A": 18.5, "surface_cell": {"a": 3.92, "b": 10.5, "gamma": 90.0}}}, "values": {"surface_energy_J_per_m2": 0.97, "ionisation_energy_eV": 6.76, "electron_affinity_eV": 4.41, "ionisation_energy_hse06_eV": 7.48, "electron_affinity_hse06_eV": 4.21, "gap_at_face_eV": 1.8, "filled_surface_states_above_valence_top_eV": 0.55, "tensile_surface_stress_averaged_over_directions_N_per_m": 2.8, "outer_atoms_move_out_from_slab_middle_A": {"O": 0.13}}, "ground_state": {"method": "r²SCAN", "program": "dft", "energy_above_hull_meV_per_atom": 36, "magnetic_order": "none"}, "notes_on_the_results": {"notes": ["Relaxing moves O atoms by up to 1.3 Å, so the values are of a face that has rearranged, and may no longer end as it was cut.", "Relaxed in a learned potential, the crystal itself gains a little by distorting, which may have lowered this surface energy by up to 0.08 J/m².", "Another cut of this face, which the learned potential puts about as low or lower, wasn't calculated to the end or failed a check.", "The remaining notes are on the crystal's structure and ground state.", "The crystal lies 36 meV per atom above another structure of this formula, a measured one (COD 1534920) in space group P2_1/c."]}, "run_times": {"this_property": ["The learned potential PET-OMat, first guess at the structure, which DFT may not use (18 atoms): 7 s on 4 vCPUs (Intel Xeon).", "The learned potential PET-OMat, screening and relaxations of candidate slabs, 4 runs (at most 128 atoms): from 3.0 min (1 face) to 16 min (12 faces) on 16 vCPUs (AMD EPYC), summing to 31 min.", "r²SCAN relaxation in a fixed cell, 8 runs (cell with vacuum): from 23 s (36 atoms, 10 k-points, 9 steps) to 95 s (72 atoms, 9 k-points, 13 steps) on 16 vCPUs (AMD EPYC), summing to 7.1 min.", "r²SCAN single point, 16 runs: from 17 s (36 atoms, 12 k-points, cell with vacuum) to 5.2 min (90 atoms, 56 k-points, cell with vacuum) on 16 vCPUs (AMD EPYC), summing to 19 min.", "r²SCAN single point, 9 runs: from 8 s (18 atoms, 56 k-points) to 30 s (36 atoms, 8 k-points, cell with vacuum) on 4 vCPUs (AMD EPYC), summing to 2.9 min.", "r²SCAN single point with band energies, 4 runs (cell with vacuum): from 34 s (54 atoms, 12 k-points, bands at 21 k-points) to 2.5 min (72 atoms, 12 k-points, bands at 20 k-points) on 16 vCPUs, summing to 5.3 min.", "r²SCAN single point with band energies, 2 runs (18 atoms, bands at 1 k-point): 5 s (30 k-points) and 8 s (48 k-points) on 4 vCPUs (AMD EPYC).", "HSE06 single point with band energies (18 atoms, 48 k-points, bands at 1 k-point): 17 s on 16 vCPUs (AMD EPYC).", "HSE06 single point, 4 runs (cell with vacuum): from 5.5 min (36 atoms, 4 k-points) to 74 min (72 atoms, 4 k-points) on 16 vCPUs (AMD EPYC), summing to 94 min.", "Together these used 42 vCPU-hours.", "These runs were for 7 cuts of its faces together."]}}